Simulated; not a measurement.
{"formula": "TlP5", "space_group": "Pmc2_1", "property": "elastic stiffness", "method": {"name": "r²SCAN, from the stresses under strains of about 1% with the atoms relaxed, at 0 K", "program": "dft", "known_error": "In our tests of r²SCAN on semiconductors and insulators without moments, the bulk modulus was typically 6% from the measured one (167 crystals), and the shear modulus 4%, mostly too high (57)."}, "notes": ["The constants are the independent ones, in Voigt's notation, with x along a and y in the plane of a and b.", "The first three moduli are a polycrystal's, as Hill's means of Reuss's and Voigt's bounds, and they give the sound speeds and the Debye temperature. The hydrostatic bulk modulus is a single crystal's, in the limit of zero pressure. The minimum conductivity is Cahill's estimate of what vibrations alone would carry in the same solid fully disordered, at high temperature, and isn't the crystal's.", "An elastically stable crystal can still have unstable vibrations.", "The values leave out spin–orbit coupling.", "The remaining notes are on the crystal's structure and ground state.", "The gap in r²SCAN is typically 20 to 30% too narrow, by our tests."], "caution": "Some of these results are doubtful; see the notes after them.", "values": {"bulk_modulus_GPa": 23.6, "shear_modulus_GPa": 14.3, "young_modulus_GPa": 35.8, "poisson_ratio": 0.25, "elastically_stable": true, "elastic_constants_GPa": {"C11": 137, "C12": 5.7, "C13": 4.9, "C22": 25.7, "C23": 9.5, "C33": 48.2, "C44": 12.7, "C55": 16.1, "C66": 3.6}, "density_g_per_cm3": 4.18, "hydrostatic_bulk_modulus_GPa": 19.3, "bulk_modulus_bounds_GPa": [19.3, 27.9], "shear_modulus_bounds_GPa": [9.5, 19.2], "universal_anisotropy_index": 5.6, "bulk_over_shear_modulus": 1.65, "young_moduli_along_x_y_z_GPa": [136, 23.7, 44.6], "linear_compressibilities_along_x_y_z_per_TPa": [5.44, 32.6, 13.8], "longitudinal_sound_speed_km_per_s": 3.2, "transverse_sound_speed_km_per_s": 1.85, "mean_sound_speed_km_per_s": 2.05, "debye_temperature_K": 213, "minimum_lattice_thermal_conductivity_W_per_m_K": 0.46}, "structure": {"cell": {"a": 6.507, "b": 7.106, "c": 12.334}, "sites": [["Tl", "2a", 0, 0.0247, 0], ["Tl", "2b", 0.5, 0.2223, 0.3412], ["P", "2a", 0, 0.3483, 0.8313], ["P", "2a", 0, 0.3521, 0.2992], ["P", "2a", 0, 0.3877, 0.1266], ["P", "2b", 0.5, 0.1805, 0.9817], ["P", "2b", 0.5, 0.352, 0.834], ["P", "2b", 0.5, 0.3851, 0.1125], ["P", "4c", 0.2499, 0.2248, 0.7329], ["P", "4c", 0.2466, 0.4107, 0.5833]], "relaxed_in": "r²SCAN", "starting_structure": "a measured one from the Crystallography Open Database"}, "ground_state": {"method": "r²SCAN", "program": "dft", "energy_above_hull_meV_per_atom": 0, "magnetic_order": "none"}, "notes_on_the_results": {"notes": ["The crystal is so anisotropic that its polycrystal's moduli are only a rough guide.", "The remaining notes are on the crystal's structure and ground state.", "Its volume ends 5% larger than in the measured structure from which it began, which is beyond the usual error."]}, "run_times": {"this_property": ["r²SCAN relaxation in a fixed cell for the elastic constants, 4 runs (24 atoms, 36 k-points): from 81 s (6 steps) to 6.2 min (8 steps) on 4 vCPUs, summing to 10 min.", "r²SCAN relaxation in a fixed cell for the elastic constants (24 atoms, 36 k-points, 6 steps): 4 s on one H100 GPU.", "r²SCAN relaxation in a fixed cell for the elastic constants, 2 runs (24 atoms, 36 k-points): 12 s (3 steps) and 38 s (8 steps) on 16 vCPUs (AMD EPYC).", "Together these used 55 vCPU-minutes and 4 s of an H100."]}}